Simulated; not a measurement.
{"reaction": "Ni(CO)3(PEt3) → Ni(CO)3 + PEt3", "what": "Loss of PEt3 from tricarbonyl(triethylphosphine)nickel as a neutral molecule, in the gas", "ligands": {"CO": "carbonyl", "PEt3": "triethylphosphine"}, "about": "Each species is calculated as one uncharged molecule in vacuum, in its lowest form found, whatever its form in a real solid, liquid or vapour. Molecules are chosen to fill series, and some have never been made.", "series": ["Loss of L from Ni(CO)3L as a neutral molecule, in the gas"], "method": {"program": "The DFT code, in Gaussian basis sets, with all electrons and scalar relativity (X2C).", "structures": "Shapes, conformers and spins were searched with the learned potential OrbMol-v2. The lowest few of each spin were then relaxed in PBE0-D3(BJ), which also gave the harmonic vibrations. That used x2c-TZVPPall on C and H, and the energies' basis on other atoms.", "energies": "Single points on those structures, each with a search for lower electronic states, in x2c-TZVPPall (quadruple zeta from K on) with added diffuse functions, and with no counterpoise correction. Open shells are unrestricted, and so is a singlet where that lowers it. Each species has the spin that is lowest in ωB97M-V, which is the main method. ωB97M(2) is a double hybrid.", "CCSD(T)": "On restricted Hartree–Fock orbitals, in x2c-TZVPPall, plus MP2's change on going to x2c-QZVPPall with added diffuse functions. Hf to Hg instead have cc-pwCVTZ-PP and cc-pwCVQZ-PP, with core potentials. The valence is correlated, with any shells just under it, and the rest is frozen. It isn't extrapolated to a complete basis.", "thermal_terms": "An ideal gas at 1 bar, of rigid rotors with PBE0-D3(BJ)'s unscaled harmonic vibrations. The entropy of modes under about 100 cm⁻¹ is damped by Grimme's formula. Only one conformer counts, so entropies and free energies of floppy molecules are rough. All the methods share these terms, and the spin–orbit shift.", "charges_and_bond_orders": "Intrinsic charges and spin populations come from the DFT code's own form of intrinsic atomic orbitals, and bond orders are Wiberg–Mayer indices in similar orbitals.", "spin_orbit_coupling": "Only degenerate radicals' first-order lowering is counted, from their PBE0 orbitals, or for a free atom from the DFT code's built-in PBE atom."}, "check_against_measurements": "On 25 measured binding enthalpies of neutral ligands (mostly CO on transition metals, and amines and ethers on group 13), ωB97M-V is off by a mean of 13 kJ/mol (12%), and misses the marks that were set beforehand. Its changes between like molecules are 52% off, and 23 of the 27 clear ones have the right sign. The other methods' mean errors are PBE0-D3(BJ) 14% (a miss), r²SCAN-D4 17% (a miss), ωB97M(2) 27% (a miss), CCSD(T) 9.9% on 18. CCSD(T)'s leaves out 2 cases with a free Cu atom or opposed spins, withheld by a rule made after this check showed that such values can be far off.", "check_of_the_search": "Of 139 random reactions that were searched again, with 2.5 times the effort and other random starts, 0 of 263 species and 2 of 32 saddles came out over 4 kJ/mol lower. The largest fall in a barrier was 41 kJ/mol (13%). The reaction enthalpies moved by a mean of 0.1 kJ/mol (0.04%). That leaves out 1 whose repeat hadn't ended.", "doubts": ["Some of these results are doubtful; see the notes after them."], "products_less_reactants": {"enthalpy_at_298_K_kJ_per_mol": {"ωB97M-V": 136.3, "PBE0-D3(BJ)": 151.7, "r²SCAN-D4": 169.2, "ωB97M(2)": 194.5, "CCSD(T)": 163.0}, "agreement": "The 5 values agree on its sign. They span 58 kJ/mol, or 43% of ωB97M-V's.", "its_parts_kJ_per_mol": {"ωB97M-V electronic energy": 144.0, "spin–orbit shift": 0.0, "PBE0-D3(BJ) zero-point energy": -7.5, "heating to 298 K": -0.2}, "PBE0-D3(BJ)_entropy_at_298_K_J_per_mol_K": 182, "ωB97M-V_Gibbs_energy_at_1_bar_kJ_per_mol": {"298 K": 82, "500 K": 43, "700 K": 3}, "D3(BJ)_dispersion's_part_of_PBE0's_value_kJ_per_mol": 31.8}, "the_broken_bond_in_PBE0-D3(BJ)": {"ligand": "PEt3", "distances_Å": {"Ni–P": 2.204}, "bond_order": 0.3, "relaxed_force_constant_N_per_m": 133, "ligand's_intrinsic_charge_e": 0.18, "ligand's_Bader_charge_e": 0.25, "electronic_energy_to_part_the_unrelaxed_fragments_kJ_per_mol": 193, "their_relaxation_afterwards_kJ_per_mol": {"the rest": -31, "the ligand": -3}}, "repeat_with_ωB97M-V's_structures": {"reaction": {"enthalpy_at_298_K_kJ_per_mol": {"ωB97M-V": 137.1, "PBE0-D3(BJ)": 151.9, "r²SCAN-D4": 169.1, "ωB97M(2)": 195.2}, "change_from_the_first_kJ_per_mol": {"ωB97M-V electronic energy": 0.3, "zero-point energy": 0.7}}}, "ceilings_on_the_rate": {"method": "A rough ceiling, as no path was searched: the equilibrium constant, times the rate at which the two products would rejoin if every collision of hard spheres 5 Å across did so, and at most kT/h. A barrier to rejoining, a change of spin or the need to line up makes the real rate lower, perhaps by powers of ten. It's the forward rate alone, in the high-pressure limit, so a small molecule at a reactor's pressure can be far slower, and a surface far faster. The rates aren't checked against measurements, and an error of 10 kJ/mol changes one 8-fold at 300 °C. The methods share their entropies, whose error can be tenfold too, and isn't in the spread.", "200 °C": {"log10_of_the_rate_per_s": {"ωB97M-V": 4.4, "PBE0-D3(BJ)": 2.7, "r²SCAN-D4": 0.8, "ωB97M(2)": -2.0, "CCSD(T)": 1.4}, "spread_across_methods_in_powers_of_ten": 6.4, "in_ωB97M-V": {"set_by": "the products' parting", "ΔH_kJ_per_mol": 134, "log10_of_the_prefactor_of_exp(−ΔH/RT)_per_s": 19.2}}, "300 °C": {"log10_of_the_rate_per_s": {"ωB97M-V": 7.1, "PBE0-D3(BJ)": 5.7, "r²SCAN-D4": 4.1, "ωB97M(2)": 1.7, "CCSD(T)": 4.6}, "spread_across_methods_in_powers_of_ten": 5.3, "in_ωB97M-V": {"set_by": "the products' parting", "ΔH_kJ_per_mol": 133, "log10_of_the_prefactor_of_exp(−ΔH/RT)_per_s": 19.2}}, "400 °C": {"log10_of_the_rate_per_s": {"ωB97M-V": 8.9, "PBE0-D3(BJ)": 7.7, "r²SCAN-D4": 6.4, "ωB97M(2)": 4.4, "CCSD(T)": 6.8}, "spread_across_methods_in_powers_of_ten": 4.5, "in_ωB97M-V": {"set_by": "the products' parting", "ΔH_kJ_per_mol": 131, "log10_of_the_prefactor_of_exp(−ΔH/RT)_per_s": 19.1}}}, "species": [{"species": "Ni(CO)3(PEt3)", "name": "tricarbonyl(triethylphosphine)nickel", "formula": "C9H15NiO3P", "spin": "singlet", "starts_relaxed": {"by the learned potential": 32, "by DFT, until clearly higher": 3}, "in_PBE0-D3(BJ)": {"bonds_to_the_centre": [{"ligand": "CO", "count": 3, "distances_Å": {"Ni–C": 1.779}, "bond_order": 0.67, "relaxed_force_constant_N_per_m": 255, "ligand's_intrinsic_charge_e": -0.26}, {"ligand": "PEt3", "count": 1, "distances_Å": {"Ni–P": 2.204}, "bond_order": 0.3, "relaxed_force_constant_N_per_m": 133, "ligand's_intrinsic_charge_e": 0.18}], "angles_degrees": {"C–Ni–C": [113], "C–Ni–P": [105]}, "centre's_charge_e": {"intrinsic": 0.6, "Bader": 0.35}, "dipole_moment_D": 4.59, "highest_filled_level_eV": -6.27, "orbital_gap_eV": 5.83, "zero_point_energy_kJ_per_mol": 591.7, "entropy_at_298_K_J_per_mol_K": 585, "strongest_harmonic_infrared_bands_[cm⁻¹,km/mol]": [[493, 82], [2094, 2135], [2156, 309], [3054, 67], [3130, 94]], "atoms_Å": "Ni 0.000 0.000 0.000; C -0.894 -1.339 -0.757; O -1.491 -2.199 -1.207; C -0.294 1.573 -0.778; O -0.497 2.596 -1.238; C 1.728 -0.352 0.233; O 2.829 -0.577 0.424; C -0.286 -2.439 2.849; C -0.191 -0.985 3.279; P -0.839 0.188 2.029; C -0.595 1.808 2.852; C 0.857 2.256 2.886; C -2.651 -0.051 2.174; C -3.455 0.832 1.233; H 0.150 -3.095 3.605; H 0.247 -2.603 1.912; H -1.321 -2.752 2.701; H 0.854 -0.712 3.445; H -0.722 -0.815 4.222; H -1.195 2.532 2.295; H -1.015 1.751 3.861; H 0.947 3.241 3.346; H 1.480 1.567 3.460; H 1.270 2.313 1.878; H -2.940 0.115 3.217; H -2.842 -1.104 1.951; H -3.307 1.892 1.447; H -4.522 0.623 1.325; H -3.164 0.660 0.196"}}, {"species": "Ni(CO)3", "name": "tricarbonylnickel", "formula": "C3NiO3", "spin": "singlet", "starts_relaxed": {"by the learned potential": 16, "by DFT, until clearly higher": 3}, "in_PBE0-D3(BJ)": {"bonds_to_the_centre": [{"ligand": "CO", "count": 3, "distances_Å": {"Ni–C": 1.783}, "bond_order": 0.69, "relaxed_force_constant_N_per_m": 247, "ligand's_intrinsic_charge_e": -0.16}], "angles_degrees": {"C–Ni–C": [120]}, "centre's_charge_e": {"intrinsic": 0.48, "Bader": 0.46}, "dipole_moment_D": 0.0, "highest_filled_level_eV": -7.44, "orbital_gap_eV": 4.66, "zero_point_energy_kJ_per_mol": 62.2, "entropy_at_298_K_J_per_mol_K": 357, "strongest_harmonic_infrared_bands_[cm⁻¹,km/mol]": [[485, 182], [516, 21], [2128, 2682]], "atoms_Å": "Ni 0.000 0.000 0.000; C 0.819 -1.039 -1.196; O 1.339 -1.700 -1.957; C 0.043 1.773 -0.182; O 0.070 2.902 -0.297; C -0.860 -0.735 1.378; O -1.407 -1.203 2.255"}}, {"species": "PEt3", "name": "triethylphosphine", "formula": "C6H15P", "smiles": "CCP(CC)CC", "spin": "singlet"}], "notes_on_the_results": {"doubts": ["ωB97M-V's reaction energy is 27 kJ/mol below CCSD(T)'s 171 (both electronic), so the main value is unsure.", "The DFT code warned of Ni(CO)3(PEt3) in CCSD(T) (failed full ci check), so that method's value is less sure."]}, "run_times": ["search over shapes, conformers and spins, with the learned potential OrbMol-v2, 3 runs (7 to 29 atoms): 28 to 306 s each on 4 vCPUs (AMD EPYC).", "PBE0-D3(BJ) relaxations and vibrations, in the DFT code (29 atoms): 998 s on 16 vCPUs (AMD EPYC).", "single points in four functionals, with PBE0's charges and bond orders, in the DFT code, 2 runs (29 atoms): 192 to 238 s each on 16 vCPUs (AMD EPYC, Intel Xeon).", "PBE0-D3(BJ) relaxations and vibrations, in the DFT code (7 atoms): 258 s on 4 vCPUs (AMD EPYC).", "single points in four functionals, with PBE0's charges and bond orders, in the DFT code, 2 runs (7 atoms): 60 to 88 s each on 4 vCPUs (AMD EPYC, Intel Xeon).", "PBE0-D3(BJ) relaxations and vibrations, in the DFT code (22 atoms): 71 s on 8 vCPUs (AMD EPYC).", "single points in four functionals, with PBE0's charges and bond orders, in the DFT code, 2 runs (22 atoms): 69 to 154 s each on 8 vCPUs (AMD EPYC, Intel Xeon).", "CCSD(T) in a triple-zeta basis, and MP2 in a quadruple-zeta one, in the DFT code (29 atoms): 106 s on one H200.", "CCSD(T) in a triple-zeta basis, and MP2 in a quadruple-zeta one, in the DFT code (7 atoms): 88 s on 8 vCPUs (AMD EPYC).", "CCSD(T) in a triple-zeta basis, and MP2 in a quadruple-zeta one, in the DFT code (22 atoms): 247 s on 16 vCPUs (AMD EPYC).", "PBE0-D3(BJ) single points of the two unrelaxed fragments, in the DFT code (7 atoms): 16 s on 8 vCPUs (AMD EPYC).", "ωB97M-V relaxation and vibrations, in the DFT code (29 atoms): 331 s on 32 vCPUs (AMD EPYC).", "ωB97M-V relaxation and vibrations, in the DFT code (7 atoms): 781 s on 8 vCPUs (Intel Xeon).", "ωB97M-V relaxation and vibrations, in the DFT code (22 atoms): 89 s on 16 vCPUs (AMD EPYC)."]}